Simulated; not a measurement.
{"formula": "ZrTi3N4", "space_group": "Pm-3m", "property": "optical response and colour of a metal", "method": {"name": "r²SCAN", "program": "dft", "known_error": "In our tests on 21 metals, its reflectance near 633 nm missed the measured one by 4 percentage points in the median, but by 19 to 28 in copper, TiN and AuAl₂, and in an earlier test by 38 in VN."}, "notes": ["The spectrum is that of independent particles, without local fields or spin–orbit coupling. The free electrons' damping isn't calculated, but taken as 0.1 eV. The transitions between bands are smeared by 0.1 eV, and their lifetimes, which would smooth peaks and dips, are left out.", "A reflectance is a flat surface's at normal incidence, and the colour is that of its mirror reflection in daylight. They and ε are means over polarisations. The film is free-standing and has that mean ε, and the sunlight is AM1.5G. The sphere is far smaller than the wavelength, and a value for a range is a mean over photon energy. The dip is the lowest clear local minimum from 390 to 750 nm, and its place is only rough.", "The lowest plasmon is taken as the first energy at which ε₁ rises through zero with an ε₂ under 2, or under 5 if that zero is sharp. The strongest peak of energy loss can lie far higher."], "values": {"unscreened_plasma_energy_of_free_electrons_eV": 7.57, "lowest_plasmon_eV": 2.7, "interband_onset_eV": null, "width_of_clear_window_above_plasmon_eV": 0.0, "reflectance_percent": {"450 nm": 13, "550 nm": 73, "633 nm": 87, "650 nm": 88}, "permittivity_at_633_nm": {"ε1": -8.6, "ε2": 2.1}, "dip_in_reflectance": {"wavelength_nm": 430, "reflectance_percent": 10}, "interband_ε2": {"0.5 eV": 22, "0.75 eV": 5.5, "1 eV": 3.6, "1.25 eV": 2.9, "1.5 eV": 1.4, "2 eV": 1.3, "3 eV": 1.7, "5 eV": 7.1}, "plasmonic_quality_−ε1/ε2_at_633_nm": 4.1, "colour_CIELAB": {"L*": 88, "a*": -6, "b*": 59, "C*": 60}, "sunlight_absorbed_by_an_opaque_piece_percent": 23, "daylight_through_a_10_nm_film_percent": 74, "absorption_of_a_small_sphere_in_water_um2_per_um3": {"400 to 700 nm": 47, "700 to 1350 nm": 1.4}, "mean_interband_ε2_from_800_to_2500_nm": 5.1}, "structure": {"cell": {"a": 4.343}, "sites": [["Zr", "1a", 0, 0, 0], ["Ti", "3c", 0, 0.5, 0.5], ["N", "1b", 0.5, 0.5, 0.5], ["N", "3d", 0.5, 0, 0]], "relaxed_in": "r²SCAN", "starting_structure": "an ordered model of a disordered alloy, made by putting other elements into a structure from the Materials Project or the Crystallography Open Database and relaxing it with the learned potential PET-OMat"}, "ground_state": {"method": "r²SCAN", "program": "dft", "energy_above_hull_meV_per_atom": 74, "magnetic_order": "none"}, "notes_on_the_results": {"notes": ["With the transitions between bands, the lowest plasmon lies at 2.70 eV, where the mean ε₁ rises through zero and ε₂, with the free electrons' part, is 1.7.", "Up to 8 eV, the mean ε₂ of the transitions between bands has a local peak of 9.1 at 6.8 eV. It is already over 1 at 0.3 eV, the lowest energy that is looked at, so no onset is given. It is over 1 at the plasmon, so no clear window, in which it would stay under 1, opens there.", "Between 0.5 and 5 eV, a small sphere of it in water absorbs with its most prominent peak at 2.36 eV, where its cross-section for each volume is 134 μm² per μm³ and ε is −3.3 + 1.9i. The sphere's plasmon needs ε₁ near −3.5 and a small ε₂."]}, "run_times": {"this_property": ["r²SCAN single point with independent-particle optics (8 atoms, 686 k-points, 49 empty bands): 2.4 min on 4 vCPUs (AMD EPYC)."]}}